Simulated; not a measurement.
{"formula": "Ta5Rh", "space_group": "Cmmm", "property": "electric field gradients and quadrupole couplings", "method": {"name": "r²SCAN", "program": "dft", "known_error": "In our tests on 74 crystals, 83 quadrupole couplings of various elements lay typically 10% from the measured ones, and within 25% four times in five, though small ones can be far off."}, "notes": ["The gradients are for atoms at rest. Vzz is the tensor's principal value of largest size. A coupling is the size of eQVzz/h, for the isotope's tabulated quadrupole moment Q (Stone, IAEA, INDC(NDS)-0833, 2021). A site's number counts its element's sites in the structure's order.", "Spin–orbit coupling is left out, which can move the gradients at and beside Ta. In our tests it moved some heavy elements' by next to nothing, and Bi's in Bi₂Se₃ by over half."], "caution": "Some of these results are doubtful; see the notes after them.", "values": {"sites": {"Ta1": {"Vzz_1e21_V_per_m2": -7.96, "asymmetry": 0.68, "Vzz_axis": "along b", "isotope": "181Ta", "quadrupole_coupling_size_MHz": 611, "highest_NQR_line_MHz": 124}, "Ta2": {"Vzz_1e21_V_per_m2": -13.4, "asymmetry": 0.46, "Vzz_axis": "along a", "isotope": "181Ta", "quadrupole_coupling_size_MHz": 1028, "highest_NQR_line_MHz": 216}, "Ta3": {"Vzz_1e21_V_per_m2": 1.31, "asymmetry": 0.75, "Vzz_axis": "along b", "isotope": "181Ta", "quadrupole_coupling_size_MHz": 101, "highest_NQR_line_MHz": 20.3}, "Rh": {"Vzz_1e21_V_per_m2": 9.18, "asymmetry": 0.24}}}, "structure": {"cell": {"a": 3.275, "b": 13.636, "c": 4.614}, "sites": [["Ta", "2a", 0, 0, 0], ["Ta", "4i", 0, 0.3333, 0], ["Ta", "4j", 0, 0.1631, 0.5], ["Rh", "2c", 0.5, 0, 0.5]], "relaxed_in": "r²SCAN", "starting_structure": "a calculated one from the Alexandria database"}, "ground_state": {"method": "r²SCAN", "program": "dft", "energy_above_hull_meV_per_atom": 32, "magnetic_order": "none"}, "notes_on_the_results": {"notes": ["At Ta3, a coarser mesh of k-points changes the gradient by 10%.", "By Löwdin's projections, Ta1's d orbitals hold 3.96 electrons, and dxy + dx²−y² − (dxz + dyz)/2 − dz² is −0.25, with z along the axis of Vzz; Ta2's d orbitals hold 4.24 electrons, and dxy + dx²−y² − (dxz + dyz)/2 − dz² is −0.01, with z along the axis of Vzz; Ta3's d orbitals hold 4.03 electrons, and dxy + dx²−y² − (dxz + dyz)/2 − dz² is +0.15, with z along the axis of Vzz. These counts move charge from anions to cations, so they compare only between sites with like neighbours, and to about 0.03 electron. A positive imbalance makes Vzz more positive, but uneven p orbitals, which aren't counted, often outweigh it.", "At Rh, a coarser mesh of k-points may change the gradient by up to a quarter, or by 0.04 × 10²¹ V/m² where it is small.", "The remaining notes are on the crystal's structure and ground state.", "The crystal lies 32 meV per atom above another structure of this formula, one from Alexandria in space group C2/m."]}, "run_times": {"this_property": ["r²SCAN single point with electric field gradients (6 atoms, 4,200 k-points): 20 s on 16 vCPUs (Intel Xeon).", "r²SCAN single point with electric field gradients (6 atoms, 1,750 k-points): 32 s on 4 vCPUs (Intel Xeon).", "r²SCAN single point (6 atoms, 900 k-points): 30 s on 4 vCPUs (Intel Xeon).", "Together these used 9.5 vCPU-minutes."]}}